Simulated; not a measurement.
{"formula": "Ag2PbMnF8", "space_group": "P2/m", "property": "band gap", "method": {"name": "HSE06, without phonons or spin–orbit coupling, but for the values that name the coupling", "program": "dft", "known_error": "In our tests on 44 magnetic insulators of 3d metals, HSE06 missed the measured gap, mostly an edge of absorption, by 0.7 eV on average, and was usually too wide."}, "notes": ["Whether the gap is direct is judged in the zone of the magnetic cell, which is twice as large as the crystal's primitive cell and folds its bands.", "That is with the moments along c, and is only an estimate, since a magnet's band edges may be other states in the two methods.", "The remaining notes are on the crystal's structure and ground state.", "r²SCAN+U can choose the wrong magnetic order, or give one to a crystal that really has none."], "structure": {"cell": {"a": 4.392, "b": 7.304, "c": 5.489, "beta": 95.32}, "sites": [["Ag", "2i", 0, 0.2604, 0], ["Pb", "1g", 0.5, 0, 0.5], ["Mn", "1h", 0.5, 0.5, 0.5], ["F", "2m", 0.0001, 0, 0.7445], ["F", "2n", 0.1535, 0.5, 0.2938], ["F", "4o", 0.3697, 0.3158, 0.6931]], "relaxed_in": "r²SCAN+U (U = 1.7 eV on Mn)", "starting_structure": "a calculated one from the Alexandria database"}, "values": {"band_gap_eV": 2.21, "gap_type": "indirect", "least_direct_gap_eV": 2.31, "band_gap_with_spin_orbit_eV": 2.17, "sizes_of_the_largest_moments_within_atomic_spheres_μB": {"Mn": 2.58}}, "ground_state": {"method": "r²SCAN+U", "program": "dft", "energy_above_hull_meV_per_atom": 46, "band_gap_eV": 0.99, "band_gap_with_spin_orbit_eV": 0.95, "magnetic_order": "antiferromagnetic"}, "notes_on_the_results": {"notes": ["The gap with spin–orbit coupling is HSE06's, less the 0.04 eV that the coupling takes from the gap in r²SCAN+U on this structure.", "The remaining notes are on the crystal's structure and ground state.", "The crystal's relaxation began in space group P-1 with 12 atoms in the primitive cell, and ended within 0.03 Å of the higher symmetry of space group P2/m."]}, "run_times": {"this_property": ["HSE06 single point with band energies (24 atoms, 36 k-points, bands at 7 k-points, spin-polarised): 3.6 min on 16 vCPUs (Intel Xeon)."]}}